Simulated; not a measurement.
{"formula": "BaSrAs2", "space_group": "P-62m", "property": "relaxed structure and formation energy", "method": {"name": "r²SCAN+rVV10", "program": "dft", "known_error": "On compounds with a large volume per atom in our tests, it missed measured formation enthalpies by 0.06 eV per atom and volumes by 1.7% on average. Its competing phases and elements may have used any of our builds. Put on one zero, their energies agreed within 0.13 meV per atom in nine of ten, but about one magnetic run in fifty ended in another state."}, "notes": ["A learned potential took the relaxation's first steps, and DFT finished it. No distortion of lower symmetry was looked for, except any that an order of spins or orbitals brings, so the crystal may be unstable against one.", "The hull is built from a list of measured and predicted phases of these elements, in the same method. Most of those were relaxed by a learned potential and then loosely by DFT, which in a few left the potential's cell as it was.", "A label such as As1 counts that element's sites, in the structure's order.", "The formation energy is relative to bcc Ba, fcc Sr (ferromagnetic in r²SCAN+rVV10, unlike the real metal; the moments lower that metal by about 8 meV per Sr atom) and grey As."], "caution": "Some of these results are doubtful; see the notes after them.", "structure": {"cell": {"a": 8.555, "c": 6.297}, "sites": [["Ba", "3f", 0.3098, 0, 0], ["Sr", "3g", 0.6481, 0, 0.5], ["As", "2e", 0, 0, 0.3056], ["As", "4h", "1/3", "2/3", 0.2092]], "relaxed_in": "r²SCAN+rVV10", "before_relaxation": {"source": "a calculated one from the Open Quantum Materials Database", "space_group": "P-62m", "cell": {"a": 8.644, "c": 6.334}, "sites": [["Ba", "3f", 0.3112, 0, 0], ["Sr", "3g", 0.6492, 0, 0.5], ["As", "2e", 0, 0, 0.3036], ["As", "4h", "1/3", "2/3", 0.2109]]}}, "values": {"formation_energy_eV_per_atom": -1.262, "energy_above_hull_meV_per_atom": 41, "cohesive_energy_eV_per_atom": 3.83, "band_gap_eV": 0.31, "gap_is_direct": false, "least_direct_gap_eV": 0.78, "density_g_per_cm3": 4.68, "volume_Å3_per_atom": 33.26, "magnetic_order": "none", "dimensions_of_bonding": 3, "is_polar": false, "nearest_neighbours_Å": {"As–As": 2.45, "Ba–As": 3.24, "Sr–As": 3.25}, "neighbours": {"Ba": "6 As (4 at 3.24 and 2 at 3.28 Å)", "Sr": "6 As (2 at 3.25 and 4 at 3.33 Å)", "As1": "1 As at 2.45 Å, 3 Sr at 3.25 Å and 3 Ba at 3.28 Å", "As2": "1 As at 2.63 Å, 3 Ba at 3.24 Å and 3 Sr at 3.33 Å"}, "lowest_mixture_of_other_formulas": [{"formula": "Ba2Sr3As4", "space_group": "P2_1/c", "share_of_atoms": 0.45, "formation_energy_eV_per_atom": -1.375, "structure_is_by_analogy": true}, {"formula": "Ba3As4", "space_group": "Fdd2", "share_of_atoms": 0.35, "formation_energy_eV_per_atom": -1.213, "structure_is_by_analogy": true}, {"formula": "SrAs", "space_group": "P-62m", "share_of_atoms": 0.2, "formation_energy_eV_per_atom": -1.297, "structure_is_from": "the Materials Project"}], "energy_above_that_mixture_meV_per_atom": 41}, "notes_on_the_results": {"notes": ["With a gap as narrow as this crystal's, r²SCAN+rVV10 can put the wrong valley lowest, as it does in Ge.", "Through its 6 As, Ba shares edges with 6 Ba and 6 Sr, and corners with 6 Sr. Through its 6 As, Sr shares edges with 6 Ba and 6 Sr, and corners with 6 Ba.", "Another structure of this formula, one from OQMD in space group P-62m too but with its atoms arranged differently, lies 38 meV per atom below the crystal. That structure has a formation energy of −1.300 eV per atom and 33.1 Å³ per atom, and is listed with 12 atoms in its primitive cell. On its own mesh of k-points, that structure's gap is 0.5 eV in r²SCAN+rVV10 (a full calculation, which looks between those k-points, may find it up to 1 eV narrower, or closed).", "No moments survive from a start with parallel spins.", "The band gap is indirect, from Γ to A. The least direct gap lies at A.", "In r²SCAN+rVV10, a gap as narrow as this crystal's is often half the real one, or less."]}, "run_times": {"relaxation_and_ground_state": ["The learned potential PET-MAD, first guess at the structure, which DFT may not use (12 atoms): 10 s on 4 vCPUs (Intel Xeon).", "r²SCAN+rVV10 single point, 2 runs (12 atoms): 28 s (36 k-points, spin-polarised) and 29 s (150 k-points) on 4 vCPUs (AMD EPYC).", "r²SCAN+rVV10 relaxation (12 atoms, 80 k-points, 4 steps): 8 s on 16 vCPUs (AMD EPYC).", "r²SCAN+rVV10 single point with band energies (12 atoms, 80 k-points, bands at 64 k-points): 23 s on 16 vCPUs (AMD EPYC).", "r²SCAN+rVV10 single point with band energies (12 atoms, 80 k-points, bands at 12 k-points): 24 s on 4 vCPUs (AMD EPYC).", "Together these used 14 vCPU-minutes."]}}